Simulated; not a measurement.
{"formula": "K3BP2", "space_group": "C2/c", "property": "Seebeck coefficient against doping and temperature", "of": {"carriers": "electrons"}, "method": {"name": "Boltzmann equation at a constant relaxation time, on HSE06's bands with spin–orbit coupling, as our own script fitted them to its levels and r²SCAN's", "program": "The DFT code and BoltzTraP2 26.3.1", "known_error": "In our only tests with gaps over 1 eV in r²SCAN, on three oxides and TiCoSb, whose gaps reach 2.2 eV, it fell short of all 14 measured coefficients, typically by a third. Our checks add no k-points between the lines that a note describes, so a value can occasionally be off by several times what they show, above all where many bands cross near an edge, as in a supercell."}, "notes": ["Each mass is that of one parabolic band with as many electrons and the same conductivity or Seebeck coefficient.", "The values without an axis are for grains of all orientations side by side. In so low a symmetry the axes are the conductivity's principal ones, which are found anew at each doping and temperature.", "While one sign of carrier conducts, the coefficient depends on how the relaxation time changes with energy, and not on its length. The second set of values has scattering in proportion to the density of states, which in doped crystals missed measurements by more, nearly always falling short, and sometimes had the wrong sign.", "The highest power factor is sought among the dopings of 10¹⁷ to 10²¹ per cm³ that give the coefficient the carriers' own sign, and leave the Fermi level within 0.5 eV of the gap.", "Doping only moves the Fermi level in the static crystal's bands, which is crude at 10²¹ per cm³. Phonon drag and polarons are left out, and whether the crystal can be so doped or so heated isn't calculated.", "The remaining notes are on the crystal's structure and ground state.", "The gap in r²SCAN+rVV10 is typically 20 to 30% too narrow, by our tests."], "structure": {"cell": {"a": 9.245, "b": 8.787, "c": 8.996, "beta": 111.52}, "sites": [["K", "4e", 0, 0.152, 0.25], ["K", "8f", 0.2049, 0.4492, 0.9829], ["B", "4e", 0, 0.7826, 0.25], ["P", "8f", 0.1279, 0.2217, 0.6443]], "relaxed_in": "r²SCAN+rVV10", "starting_structure": "a measured one from the Crystallography Open Database"}, "values": {"net_doping_per_cm3": [1e+18, 1e+19, 1e+20, 1e+21], "seebeck_coefficient_microvolt_per_K": {"300 K": [-538, -342, -165, -53], "600 K": [-644, -446, -255, -94], "900 K": [-696, -498, -302, -121]}, "seebeck_coefficient_with_scattering_by_density_of_states_microvolt_per_K": {"300 K": [-478, -282, -106, -32], "600 K": [-574, -377, -189, -58], "900 K": [-634, -436, -243, -82]}, "seebeck_coefficient_by_axis_microvolt_per_K": {"best conducting": {"300 K": [-537, -341, -163, -56], "600 K": [-644, -446, -255, -97], "900 K": [-698, -500, -304, -123]}, "second": {"300 K": [-543, -347, -171, -52], "600 K": [-648, -451, -258, -90], "900 K": [-696, -498, -302, -115]}, "third": {"300 K": [-538, -341, -162, -42], "600 K": [-632, -434, -242, -87], "900 K": [-686, -488, -293, -120]}}, "conductivity_over_relaxation_time_1e18_per_ohm_m_s": {"300 K": [0.042, 0.42, 4.1, 35], "600 K": [0.039, 0.39, 3.8, 33], "900 K": [0.035, 0.35, 3.5, 31]}, "conductivity_over_relaxation_time_by_axis_1e18_per_ohm_m_s": {"best conducting": {"300 K": [0.079, 0.79, 7.7, 65], "600 K": [0.072, 0.72, 7.1, 63], "900 K": [0.066, 0.66, 6.5, 58]}, "second": {"300 K": [0.032, 0.32, 3.2, 29], "600 K": [0.031, 0.31, 3.0, 27], "900 K": [0.028, 0.28, 2.8, 25]}, "third": {"300 K": [0.015, 0.15, 1.4, 9.7], "600 K": [0.013, 0.13, 1.2, 9.4], "900 K": [0.011, 0.11, 1.1, 8.8]}}, "fermi_level_above_the_conduction_band_bottom_eV": {"300 K": [-0.1, -0.03, 0.04, 0.21], "600 K": [-0.25, -0.13, 0.0, 0.19], "900 K": [-0.43, -0.26, -0.07, 0.17]}, "conductivity_mass_in_electron_masses": {"300 K": [0.67, 0.67, 0.69, 0.81], "600 K": [0.73, 0.73, 0.74, 0.85], "900 K": [0.8, 0.8, 0.81, 0.92]}, "seebeck_mass_in_electron_masses": {"300 K": [1.4, 1.4, 1.5, 1.8], "600 K": [1.6, 1.6, 1.6, 1.7], "900 K": [1.6, 1.6, 1.6, 1.5]}, "highest_power_factor_over_relaxation_time_1e10_W_per_m_K2_s": {"300 K": 12, "600 K": 34, "900 K": 49}, "doping_at_that_power_factor_per_cm3": {"300 K": 3e+20, "600 K": 5e+20, "900 K": 6e+20}, "seebeck_coefficient_at_that_power_factor_microvolt_per_K": {"300 K": -102, "600 K": -143, "900 K": -164}, "gap_of_these_bands_eV": 2.41}, "ground_state": {"method": "r²SCAN+rVV10", "program": "dft", "energy_above_hull_meV_per_atom": 0, "magnetic_order": "none"}, "notes_on_the_results": {"notes": ["The bands are r²SCAN's, corrected by a fit to HSE06's own levels at 54 k-points. Near the edges the fit misses a point that is left out of it by about 3 meV, on average.", "The bands have a gap of 2.41 eV, against a gap of 2.03 eV in r²SCAN with spin–orbit coupling.", "Within 0.3 eV of their bottom, the conduction bands have minima at a point near k = (0.58, 0.02, −0.44) (2 valleys) and at Γ (one valley, 0.07 eV higher). Here k is in the reciprocal axes of the conventional cell. Valleys with a barrier of under 15 meV between them count as one. Where two bands cross, the interpolation can make the crossing look like a valley.", "The sums count the calculated bands' states within 1.2 eV of the band edges, with BoltzTraP2's limit on the Fermi function's argument (fd._FD_XMAX) set to 60. For the second set, our script finds the mean squared velocity at each energy in bins of 0.005 meV, on up to eight randomly shifted k-meshes.", "BoltzTraP2 interpolated the bands from 831 k-points that symmetry leaves distinct, and misses further points near the edges by about 1 meV. The crystal's lattice planes lie up to 8.4 Å apart, so each k-point near a band edge was put on a line of 12 across the zone, at right angles to those planes. As a check, the sums were repeated with lines of half as many, and with a Fourier series that is smoother from one line to the next, each time with other random shifts. That changes the given tables of Seebeck coefficients and conductivities by 3% or less, with a coefficient's size taken as at least 86 μV/K and at most 500."]}, "run_times": {"this_property": ["r²SCAN single point (12 atoms, 32 k-points): 10 s on 4 vCPUs (AMD EPYC).", "r²SCAN single point (12 atoms, 147 k-points): 8 s on 16 vCPUs (AMD EPYC).", "r²SCAN single point with band energies (12 atoms, 32 k-points, bands at 74 k-points): 10 s on 16 vCPUs (AMD EPYC).", "r²SCAN single point with band energies, 2 runs (12 atoms, 32 k-points): 12 s (bands at 15 k-points) and 13 s (bands at 30 k-points) on 4 vCPUs (AMD EPYC).", "r²SCAN+SOC single point with band energies, 7 runs (12 atoms, 32 k-points): from 8 s (bands at 6 k-points) to 29 s (bands at 83 k-points) on 16 vCPUs (AMD EPYC), summing to 1.9 min.", "Gaussian-process model of a hybrid's correction to the bands, 3 runs: 1 to 2 s each on 4 vCPUs (AMD EPYC), summing to 4 s.", "HSE06+SOC single point with band energies, 2 runs (12 atoms, 12 k-points, light settings): 69 s (bands at 20 k-points) and 2.2 min (bands at 28 k-points) on 16 vCPUs (AMD EPYC).", "r²SCAN+SOC single point with band energies, 4 runs (12 atoms, 32 k-points): from 50 s (bands at 145 k-points) to 78 s (bands at 146 k-points) on 16 vCPUs (Intel Xeon), summing to 4.7 min.", "BoltzTraP2, band interpolation and Boltzmann transport, 3 runs (12 atoms, 8 bands): from 10 s to 18 s (both of those: 831 irreducible k-points) on 4 vCPUs (AMD EPYC), summing to 40 s.", "BoltzTraP2, band interpolation and search for valleys (12 atoms, 8 bands, 255 irreducible k-points): 3 s on 4 vCPUs (AMD EPYC).", "Together these used 2.8 vCPU-hours."]}}